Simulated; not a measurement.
{"conductor": "IrAl (CsCl type)", "boundary": "Σ9 (552)/(-1-12)[1-10] asymmetric tilt boundary", "disorientation_deg": 38.9, "series": ["The resistance of grain boundaries in IrAl (CsCl type): the misorientation of the (114) twin, on other planes through [1-10]", "The resistance of the Σ9 (552)/(-1-12)[1-10] asymmetric tilt boundary in cubic conductors"], "method": "Landauer transmission at zero bias between two semi-infinite perfect crystals, from plane-wave PAW DFT in our DFT code, in r²SCAN, PBEsol, LAK (the meta-GGA of Lebeda, Aschebrock and Kümmel) and PBEsol+SOC (with spin–orbit coupling), all on one structure. The junction's potential comes from a slab of 240 atoms, with about 15 Å or more of each crystal, k-points that span 57 Å or more, Fermi–Dirac occupations at 300 K and no search for lower electronic states. Each crystal's potential comes from a bulk run of its own. The plane waves fade out smoothly around 570 eV in r²SCAN, 330 eV in PBEsol, 570 eV in LAK and 330 eV in PBEsol+SOC. The conductance per area, G, is averaged over the electrons' energies at 300 K, with the atoms at rest, and is summed over 597 inequivalent k-points in r²SCAN, which the program refined. With G₁ and G₂ the perfect crystals' ballistic conductances, the specific resistance is 1/G − (1/G₁ + 1/G₂)/2, a formula that takes the arriving electrons' directions to be randomised. 1 fΩ m² is 10⁻¹⁵ Ω m². In r²SCAN, PBEsol, LAK and PBEsol+SOC we left out the program's second self-consistent run, at 300 K and on refined k-points.", "structure_found_by": "The clean boundary is flat, ordered and at 0 K. 373 trials on interatomic potentials, ranked by the learned potential PET-MAD, proposed its forms, at the crystal's own composition. r²SCAN relaxed the best in a periodic bicrystal, whose boundaries are about 14 Å apart, and this is the lowest that ended soundly, or the simplest that ties with it. It was then set between two perfect crystals at r²SCAN's lattice, which were held at the offset of that bicrystal's grains, and r²SCAN relaxed the 20 Å between them again, in a slab with about 7 Å or more of each.", "tests": "On 15 ordered grain boundaries in 11 conductors, 25 Å of each crystal in the slab changed the resistance by at most 0.5%. Relaxing a region about 10 Å thicker around each of those boundaries changed its resistance by at most 2%. As a second code, SIESTA with TBtrans repeated 200 of our smaller ordered boundaries in PBEsol, on the same structures and by the same formula. Of those, 95 had a guest, and 183 were drawn at random. It gave no result on 2 more. Our DFT code's whole resistance differed from SIESTA's by a median 1.3%, and by at most 20%.", "lab_check": "We found no usable measurement of the resistance of a boundary or fault in such a compound. On elemental metals' clean boundaries this method missed its lab check, as in earlier studies, since real polycrystals resisted up to several times as much.", "doubts": ["Some of these results are doubtful; see the notes after them."], "results": {"r²SCAN": {"specific_resistance_fOhm_m2": 11.5, "conductance_per_fOhm_m2": 0.06771, "perfect_crystal's_ballistic_conductance_per_fOhm_m2": {"lower grain": 0.311, "upper grain": 0.309}, "percent_of_channels_reflected": {"lower grain": 78.2, "upper grain": 78.1}, "percent_that_must_reflect_for_want_of_a_channel_at_the_same_wavevector_of_this_cell": {"lower grain": 14.0, "upper grain": 13.0}, "program's_estimate_of_the_k_sum's_error_in_the_conductance_percent": 0.8}, "PBEsol": {"specific_resistance_fOhm_m2": 9.86, "conductance_per_fOhm_m2": 0.07736, "perfect_crystal's_ballistic_conductance_per_fOhm_m2": 0.326, "percent_of_channels_reflected": 76.3, "percent_that_must_reflect_for_want_of_a_channel_at_the_same_wavevector_of_this_cell": 13.0, "program's_estimate_of_the_k_sum's_error_in_the_conductance_percent": 0.7}, "LAK": {"specific_resistance_fOhm_m2": 14.9, "conductance_per_fOhm_m2": 0.05413, "perfect_crystal's_ballistic_conductance_per_fOhm_m2": 0.283, "percent_of_channels_reflected": 80.8, "percent_that_must_reflect_for_want_of_a_channel_at_the_same_wavevector_of_this_cell": 15.0, "program's_estimate_of_the_k_sum's_error_in_the_conductance_percent": 0.8}, "PBEsol+SOC": {"specific_resistance_fOhm_m2": 10.8, "conductance_per_fOhm_m2": 0.0711, "perfect_crystal's_ballistic_conductance_per_fOhm_m2": 0.307, "percent_of_channels_reflected": 76.9, "percent_that_must_reflect_for_want_of_a_channel_at_the_same_wavevector_of_this_cell": 12.0, "program's_estimate_of_the_k_sum's_error_in_the_conductance_percent": 0.8}}, "range_across_methods_as_percent_of_their_mean": 43.0, "resistivity_that_one_such_boundary_across_a_line_every_10_nm_would_add_uOhm_cm": {"r²SCAN": 115, "PBEsol": 98.6, "LAK": 149, "PBEsol+SOC": 108}, "copper_calculated_likewise": {"boundary": "Σ5 (210)[001] symmetric tilt boundary", "specific_resistance_fOhm_m2": {"r²SCAN": 0.142, "PBEsol": 0.14, "LAK": 0.146}, "this_boundary's_over_that": {"r²SCAN": 81, "PBEsol": 70, "LAK": 100}}, "the_boundary": {"about": "In r²SCAN, for the clean boundary in the periodic bicrystal. A bond joins unlike atoms within 3.24 Å. An atom is disturbed if its neighbours lie, as a root mean square, over a tenth of the shortest bond from their places in either grain.", "lattice_constants_A": [2.994, 2.994, 2.994], "energy_J_m2": 1.64, "excess_volume_A3_per_A2": 0.49, "repeat's_area_A2": 65.9, "the_boundary's_plane_is": "no mirror or glide plane", "disturbed_atoms_per_nm2": 33.4, "net_bonds_missing_per_nm2": 13.7, "shortest_distances_A": {"bicrystal": {"Al–Al": 2.63, "Al–Ir": 2.32, "Ir–Ir": 2.76}, "bulk": {"Al–Al": 2.99, "Al–Ir": 2.59, "Ir–Ir": 2.99}}}, "its_electrons": {"method": "r²SCAN", "percent_reflected_at_0.15_eV_below_the_Fermi_level_at_it_and_0.15_eV_above": [75, 79, 76]}, "structure": {"repeat_in_the_plane_A": [[4.2336, 0.0, 0.0], [0.0, 15.5552, 0.0]], "lower_crystal": {"fills_the_heights_below_A": 3.704, "vectors_A": [[4.2336, 0.0, 0.0], [0.0, 15.5552, 0.0], [-2.1168, 6.3373, 0.4074]], "atoms_A": [["Ir", 0.0, 0.864, 4.315], ["Al", 0.0, 0.0, 6.76]]}, "atoms_between_A": [["Al", 2.117, 2.303, 3.896], ["Ir", 2.117, 10.09, 3.919], ["Al", 0.0, 8.652, 4.308], ["Ir", 0.0, 0.862, 4.312], ["Al", 2.117, 14.981, 4.722], ["Ir", 2.117, 7.217, 4.721], ["Al", 0.0, 5.779, 5.103], ["Ir", 0.0, 13.544, 5.134], ["Al", 2.117, 12.106, 5.553], ["Ir", 2.117, 4.328, 5.509], ["Al", 0.0, 2.879, 5.927], ["Ir", 0.0, 10.669, 5.95], ["Al", 2.117, 9.234, 6.375], ["Ir", 2.117, 1.437, 6.331], ["Al", 0.0, 0.007, 6.765], ["Ir", 0.0, 7.795, 6.743], ["Al", 2.117, 6.359, 7.166], ["Ir", 2.117, 14.131, 7.178], ["Ir", 0.0, 4.91, 7.495], ["Al", 0.0, 12.695, 7.577], ["Al", 2.117, 3.465, 7.954], ["Ir", 2.117, 11.256, 7.988], ["Ir", 0.0, 2.013, 8.333], ["Al", 0.0, 9.795, 8.429], ["Ir", 2.117, 8.373, 8.788], ["Al", 2.117, 0.594, 8.851], ["Al", 0.0, 6.926, 9.196], ["Ir", 0.0, 14.714, 9.213], ["Ir", 2.117, 5.494, 9.524], ["Al", 2.117, 13.275, 9.694], ["Al", 0.0, 4.088, 9.874], ["Ir", 0.0, 11.848, 9.976], ["Ir", 2.117, 2.612, 10.328], ["Al", 2.117, 10.37, 10.501], ["Ir", 0.0, 8.898, 10.817], ["Al", 0.0, 1.175, 10.879], ["Ir", 2.117, 15.304, 11.294], ["Al", 2.117, 7.442, 11.36], ["Ir", 0.0, 6.039, 11.553], ["Al", 0.0, 13.904, 11.69], ["Ir", 2.117, 12.446, 12.106], ["Ir", 0.0, 3.323, 12.169], ["Al", 0.0, 10.949, 12.245], ["Al", 2.117, 4.831, 12.492], ["Al", 2.117, 1.844, 12.82], ["Ir", 2.117, 9.402, 12.875], ["Ir", 0.0, 0.328, 13.348], ["Al", 0.0, 7.842, 13.596], ["Al", 0.0, 12.989, 14.151], ["Ir", 0.0, 5.261, 14.215], ["Al", 0.0, 2.662, 14.413], ["Ir", 0.0, 10.397, 14.498], ["Al", 2.117, 14.731, 15.155], ["Al", 2.117, 4.405, 15.33], ["Ir", 2.117, 1.68, 15.39], ["Ir", 2.117, 7.008, 15.39], ["Ir", 2.117, 12.194, 15.394], ["Al", 2.117, 9.521, 15.426], ["Al", 0.0, 0.814, 16.529], ["Al", 0.0, 6.122, 16.552], ["Ir", 0.0, 13.88, 16.593], ["Ir", 0.0, 3.48, 16.685], ["Ir", 0.0, 8.642, 16.723], ["Al", 0.0, 11.316, 16.718], ["Al", 2.117, 12.969, 17.787], ["Al", 2.117, 2.565, 17.816], ["Ir", 2.117, 15.533, 17.835], ["Al", 2.117, 7.766, 17.803], ["Ir", 2.117, 5.176, 17.854], ["Ir", 2.117, 10.378, 17.902], ["Ir", 0.0, 1.709, 19.059], ["Al", 0.0, 14.662, 19.029], ["Al", 0.0, 4.314, 19.074], ["Ir", 0.0, 6.875, 19.093], ["Al", 0.0, 9.483, 19.072], ["Ir", 0.0, 12.079, 19.129], ["Al", 2.117, 0.826, 20.254], ["Ir", 2.117, 3.423, 20.295], ["Al", 2.117, 6.02, 20.279], ["Ir", 2.117, 13.801, 20.298], ["Ir", 2.117, 8.604, 20.308], ["Al", 2.117, 11.209, 20.299], ["Ir", 0.0, 10.325, 21.538], ["Al", 0.0, 7.738, 21.51], ["Ir", 0.0, 5.141, 21.522], ["Al", 0.0, 2.552, 21.501], ["Ir", 0.0, 15.525, 21.504], ["Al", 0.0, 12.934, 21.52], ["Ir", 2.117, 12.056, 22.741], ["Al", 2.117, 9.458, 22.74], ["Ir", 2.117, 6.863, 22.738], ["Al", 2.117, 4.272, 22.737], ["Ir", 2.117, 1.682, 22.728], ["Al", 2.117, 14.65, 22.729]], "upper_crystal": {"fills_the_heights_above_A": 23.345, "vectors_A": [[-4.2336, 0.0, 0.0], [0.0, -5.1851, 0.0], [2.1168, 1.7284, 1.2221]], "atoms_A": [["Ir", 2.117, 8.587, 20.289], ["Al", 2.117, 5.994, 20.289]]}}, "notes_on_the_results": {"doubts": ["In r²SCAN, PBEsol, LAK and PBEsol+SOC: a crystal's potential in the slab strays from its bulk's by over 0.15 eV somewhere, so the slab may be too short.", "In the transmission's longer slab r²SCAN leaves a force of 0.17 eV/Å on a relaxed atom."]}, "run_times": ["r²SCAN relaxation between two leads, in our DFT code (164 atoms): 193 s on 32 vCPUs (AMD EPYC).", "r²SCAN transmission in our DFT code, in which at least one calculation stopped for want of memory (240 atoms): 1,291 s on 32 vCPUs (AMD EPYC 9755).", "r²SCAN transmission in our DFT code (240 atoms): 428 s on one H100.", "PBEsol transmission in our DFT code (240 atoms): 3,869 s on 32 vCPUs (AMD EPYC).", "LAK transmission in our DFT code, in which at least one calculation stopped for want of memory (240 atoms): 1,373 s on 32 vCPUs (AMD EPYC 9755).", "LAK transmission in our DFT code (240 atoms): 674 s on one H100.", "PBEsol+SOC transmission in our DFT code (240 atoms): 1,875 s on one H100."]}